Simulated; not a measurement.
{"material": "amorphous SiO₂/largely crystalline HfO₂ with an oxide layer of 75% Rb and 25% Ti", "family": "dipole layers between amorphous silica and largely crystalline hafnia", "design": {"dopant": "Ti", "codopant": "Rb", "share": 75}, "added_cations_1e14_per_cm2": {"Rb": 5.44, "Ti": 1.81}, "method": "Learned potentials made this structure. NEP89 quenched the two films, and PET-MAD relaxed them, and then, with every mass set to 25 u, melted the middle of the stack at 5000 K, held it at 3200 K for 4.5 ps, cooled it to 1400 K in 9 ps and then to 100 K, and relaxed it. r²SCAN at 500 eV (PAW, Γ point, dipole correction) then relaxed it for up to 12 steps, towards 0.12 eV/Å. Atoms tagged 0 stayed where the potentials put them, and those tagged 2 moved as one body. The undoped stacks' and crystalline oxides' values were calculated beforehand in the DFT code, with the same PAW files. A threshold shift is the vacuum step of a blank, which is the same stack with a layer of HfO₂, less this stack's.", "check_against_measurements": "This method missed its check: for six elements, differences between mean shifts were 0.32 V off, where 0.25 was allowed and predicting no change gives 0.44. That supports a large change's direction, and not its size. The other quantities are unchecked. No measured shift was compared for Rb. Measured with Ti alone, in other stacks: about +0.25 V for 1 nm of its oxide (Maeng et al., Applied Physics Letters 96, 082905, 2010).", "limits": "There is no silicon channel, gate metal or fixed charge, and the layer was put at the interface by hand. The potentials have no explicit long-range electrostatics. PET-MAD's energies favour large dipoles more than r²SCAN's do, so it probably exaggerates differences between layers. The slab's free faces can set its gap. The melt's height is fixed by an assumed volume for each oxide, which the added thickness mostly repeats.", "note": "This is one small glass. Its step scatters from glass to glass by 0.6 to 1.2 V, depending on the layer, so only the mean of many is a prediction. A state's shares are as the DFT code divides it among the atoms, and another division would give other shares.", "zero_of_the_shifts": "The blank only adds HfO₂ to HfO₂, which should shift nothing, yet its vacuum step lies 0.26 ± 0.05 V from that of the stack with no layer, for an unknown cause. So the zero of these shifts is unsure by about that much, and those from the blank were mostly more negative than the measured ones.", "threshold_shift_of_all_cells_V": {"mean": -1.564, "standard_error": 0.106, "cells": 126, "mean_from_the_stack_with_no_layer": -1.302}, "r2SCAN": {"vacuum_step_hafnia_less_silica_eV": -0.493, "slab_gap_eV": 3.543, "highest_filled_state_shares": {"Si": 0.0, "O": 0.95, "Hf": 0.04, "Ti": 0.0, "Rb": 0.0}, "lowest_empty_state_shares": {"Si": 0.02, "O": 0.2, "Hf": 0.0, "Ti": 0.77, "Rb": 0.0}, "threshold_shift_V": -1.112, "largest_force_left_eV_per_angstrom": 0.079, "dopants": {"Rb": {"effective_coordination_number": 4.95, "oxygen_bond_angstrom": 2.879, "share_of_its_oxygens_on_Si": 0.52, "share_of_its_oxygens_on_Hf": 0.56}, "Ti": {"effective_coordination_number": 3.98, "oxygen_bond_angstrom": 1.852, "share_of_its_oxygens_on_Si": 0.44, "share_of_its_oxygens_on_Hf": 0.56}}, "Si_O_Si_bridges": 44, "oxygens_on_one_Si": 8, "O_O_bonds": 0}, "structure_from_the_learned_potentials": {"cell_angstrom": [10.5, 10.5, 30.0], "elements": "Si Si O O Si O O Si O Si Si Si O O O O Si Si O O O O Si O O O O O Si O Si O O O O O Si O Si O Si O O O O O O O O O Si O Si Si Si Si O Si O O O O O Si Si O O O O O O Si O Hf O Hf O O O O O O O O O Hf O Hf Hf O O O O O O Hf Hf O Hf Hf O O O O O O Hf Hf O Hf Hf Hf O O Hf O Hf O O Hf O Hf O O Hf Hf O Hf O O O O O O Hf O O O O Hf O Hf O O O Ti Rb Rb O Rb Ti O O O Rb Rb Rb O O", "tags": "011000010001101000101101010110100101011010111000000101110001111011010101222121111121211212211212111121122221112122212222222212112221112211221111111111111111111", "positions_angstrom": [[4.136, 7.156, 6.619], [7.336, 10.07, 12.078], [7.752, 3.15, 11.608], [8.192, 3.64, 8.937], [0.783, 10.255, 6.271], [3.46, 0.611, 9.303], [5.888, 6.121, 8.837], [4.173, 6.392, 11.964], [10.328, 5.417, 8.215], [1.398, 2.364, 6.764], [1.23, 7.497, 6.19], [6.892, 7.326, 13.06], [8.523, 9.417, 11.186], [1.045, 3.868, 6.34], [2.613, 2.92, 10.371], [9.166, 0.664, 9.136], [3.33, 0.616, 7.695], [4.938, 7.411, 9.234], [5.421, 6.607, 12.967], [4.761, 0.127, 7.156], [8.087, 0.789, 12.85], [7.689, 6.817, 14.313], [5.347, 4.935, 7.815], [3.571, 0.972, 11.853], [4.253, 4.158, 8.724], [6.757, 8.988, 13.129], [7.31, 9.97, 7.372], [1.093, 6.3, 10.29], [8.825, 7.839, 11.002], [4.71, 5.647, 6.499], [8.748, 3.68, 10.453], [0.608, 2.029, 8.145], [0.932, 1.259, 5.635], [1.127, 0.754, 10.47], [3.703, 7.352, 8.177], [4.158, 4.884, 11.336], [5.804, 9.42, 7.44], [5.168, 2.585, 10.565], [2.921, 3.395, 15.391], [8.168, 1.87, 6.99], [10.486, 1.504, 9.541], [9.794, 10.191, 6.867], [8.11, 2.934, 14.312], [6.098, 0.21, 11.245], [3.413, 4.956, 15.298], [0.265, 6.257, 5.746], [1.03, 7.616, 7.819], [5.348, 8.243, 6.372], [2.071, 10.156, 7.289], [5.714, 8.797, 8.944], [7.937, 3.423, 7.363], [10.042, 2.694, 10.525], [8.584, 0.428, 7.614], [2.668, 1.294, 10.521], [4.043, 3.709, 10.247], [0.07, 5.869, 11.506], [6.418, 3.913, 7.187], [10.377, 4.962, 6.653], [2.784, 7.264, 5.762], [4.35, 7.42, 10.726], [10.001, 7.32, 12.041], [9.279, 5.15, 10.817], [5.839, 2.087, 13.044], [0.256, 6.779, 8.984], [5.152, 1.442, 11.711], [7.473, 7.099, 11.509], [2.973, 2.084, 7.066], [9.434, 7.608, 9.507], [0.846, 8.879, 5.419], [2.125, 3.354, 13.996], [8.918, 4.305, 6.408], [7.494, 2.332, 13.014], [3.558, 0.344, 24.516], [10.178, 7.341, 23.053], [6.044, 2.092, 22.753], [3.774, 5.62, 20.284], [6.042, 5.591, 22.76], [6.047, 5.609, 19.533], [1.996, 3.23, 16.742], [4.086, 2.342, 15.649], [1.561, 0.208, 17.109], [3.576, 7.468, 16.311], [0.793, 9.09, 22.761], [9.925, 7.479, 20.962], [0.791, 5.592, 22.766], [8.561, 9.194, 20.478], [3.756, 5.263, 18.307], [2.265, 2.092, 24.145], [2.952, 8.986, 17.383], [8.807, 3.84, 24.522], [8.768, 2.097, 22.557], [6.681, 3.833, 17.382], [10.121, 0.367, 20.867], [3.521, 2.099, 22.561], [10.09, 3.697, 20.858], [10.178, 3.842, 23.05], [0.836, 3.57, 19.323], [4.308, 8.62, 18.745], [8.679, 2.036, 20.425], [3.61, 2.199, 20.483], [6.043, 9.091, 22.758], [9.721, 9.084, 18.768], [4.828, 3.782, 20.91], [3.519, 9.09, 22.564], [3.556, 3.841, 24.519], [8.765, 5.591, 22.565], [2.264, 5.59, 24.15], [3.474, 8.862, 20.478], [0.621, 4.898, 12.614], [0.368, 7.144, 19.169], [2.264, 9.09, 24.148], [0.469, 0.216, 18.846], [8.807, 0.344, 24.511], [8.805, 7.342, 24.523], [7.513, 9.09, 24.146], [2.205, 6.967, 20.162], [10.181, 0.342, 23.044], [6.366, 3.84, 24.571], [3.516, 5.591, 22.563], [7.515, 2.092, 24.141], [3.556, 7.341, 24.518], [4.931, 0.342, 23.047], [6.368, 0.344, 24.571], [1.116, 3.84, 24.577], [7.908, 5.866, 20.403], [7.513, 5.59, 24.148], [4.65, 7.306, 21.031], [3.226, 1.563, 17.344], [1.118, 0.343, 24.571], [1.115, 7.344, 24.581], [6.365, 7.342, 24.573], [7.498, 3.598, 20.037], [4.259, 0.299, 20.875], [9.909, 2.053, 18.734], [4.927, 3.841, 23.046], [8.767, 9.088, 22.563], [2.015, 1.751, 19.215], [2.377, 3.95, 20.482], [0.793, 2.093, 22.758], [4.928, 7.339, 23.047], [1.876, 9.435, 19.401], [2.448, 5.944, 16.909], [0.929, 5.272, 18.327], [9.063, 6.096, 18.878], [2.841, 6.555, 12.848], [1.945, 5.282, 13.862], [6.648, 1.201, 16.307], [0.236, 1.762, 13.198], [4.606, 2.336, 18.684], [6.265, 7.356, 17.398], [5.965, 3.857, 18.918], [1.041, 5.902, 15.232], [4.182, 10.461, 16.825], [7.602, 0.418, 20.062], [6.022, 4.645, 14.862], [9.218, 4.557, 16.294], [10.04, 8.177, 14.955], [1.278, 7.656, 17.41], [7.294, 7.74, 20.372]]}, "structure_after_r2SCAN": {"cell_angstrom": [10.5, 10.5, 30.0], "elements": "Si Si O O Si O O Si O Si Si Si O O O O Si Si O O O O Si O O O O O Si O Si O O O O O Si O Si O Si O O O O O O O O O Si O Si Si Si Si O Si O O O O O Si Si O O O O O O Si O Hf O Hf O O O O O O O O O Hf O Hf Hf O O O O O O Hf Hf O Hf Hf O O O O O O Hf Hf O Hf Hf Hf O O Hf O Hf O O Hf O Hf O O Hf Hf O Hf O O O O O O Hf O O O O Hf O Hf O O O Ti Rb Rb O Rb Ti O O O Rb Rb Rb O O", "tags": "011000010001101000101101010110100101011010111000000101110001111011010101222121111121211212211212111121122221112122212222222212112221112211221111111111111111111", "positions_angstrom": [[4.136, 7.156, 6.619], [7.371, 10.094, 12.103], [7.755, 3.159, 11.59], [8.192, 3.64, 8.937], [0.783, 10.255, 6.271], [3.46, 0.611, 9.303], [5.888, 6.121, 8.837], [4.245, 6.376, 11.993], [10.328, 5.417, 8.215], [1.398, 2.364, 6.764], [1.23, 7.497, 6.19], [6.974, 7.332, 13.049], [8.569, 9.46, 11.207], [1.045, 3.868, 6.34], [2.627, 2.92, 10.379], [9.166, 0.664, 9.136], [3.33, 0.616, 7.695], [4.938, 7.411, 9.234], [5.529, 6.564, 12.955], [4.761, 0.127, 7.156], [8.094, 0.828, 12.876], [7.822, 6.839, 14.272], [5.347, 4.935, 7.815], [3.589, 0.968, 11.851], [4.253, 4.158, 8.724], [6.794, 8.99, 13.132], [7.31, 9.97, 7.372], [1.104, 6.296, 10.285], [8.879, 7.885, 11.009], [4.71, 5.647, 6.499], [8.766, 3.693, 10.453], [0.608, 2.029, 8.145], [0.932, 1.259, 5.635], [1.135, 0.756, 10.472], [3.703, 7.352, 8.177], [4.186, 4.878, 11.34], [5.804, 9.42, 7.44], [5.178, 2.572, 10.549], [3.057, 3.338, 15.463], [8.168, 1.87, 6.99], [10.491, 1.499, 9.543], [9.794, 10.191, 6.867], [8.117, 2.996, 14.299], [6.126, 0.216, 11.26], [3.546, 4.9, 15.416], [0.265, 6.257, 5.746], [1.03, 7.616, 7.819], [5.348, 8.243, 6.372], [2.071, 10.156, 7.289], [5.714, 8.797, 8.944], [7.937, 3.423, 7.363], [10.055, 2.701, 10.512], [8.584, 0.428, 7.614], [2.679, 1.294, 10.528], [4.061, 3.707, 10.253], [0.116, 5.886, 11.543], [6.418, 3.913, 7.187], [10.377, 4.962, 6.653], [2.784, 7.264, 5.762], [4.378, 7.401, 10.74], [10.054, 7.354, 12.034], [9.329, 5.138, 10.866], [5.84, 2.112, 13.039], [0.256, 6.779, 8.984], [5.169, 1.442, 11.712], [7.528, 7.137, 11.485], [2.973, 2.084, 7.066], [9.457, 7.632, 9.505], [0.846, 8.879, 5.419], [2.254, 3.35, 14.061], [8.918, 4.305, 6.408], [7.49, 2.372, 13.014], [3.756, 0.257, 24.73], [10.375, 7.254, 23.266], [6.242, 2.005, 22.966], [3.969, 5.527, 20.499], [6.239, 5.504, 22.973], [6.248, 5.492, 19.733], [2.119, 3.165, 16.803], [4.205, 2.272, 15.739], [1.704, 0.133, 17.319], [3.796, 7.365, 16.558], [0.99, 9.003, 22.974], [10.19, 7.422, 21.171], [0.988, 5.505, 22.979], [8.768, 9.064, 20.706], [3.949, 5.145, 18.5], [2.462, 2.005, 24.358], [3.145, 8.912, 17.587], [9.004, 3.753, 24.735], [8.965, 2.01, 22.77], [6.851, 3.746, 17.531], [10.32, 0.276, 21.08], [3.718, 2.012, 22.774], [10.231, 3.64, 21.086], [10.375, 3.755, 23.263], [1.008, 3.489, 19.589], [4.524, 8.605, 18.938], [8.851, 1.918, 20.648], [3.808, 2.11, 20.673], [6.24, 9.004, 22.971], [9.914, 8.98, 18.975], [5.023, 3.68, 21.106], [3.716, 9.003, 22.777], [3.753, 3.754, 24.732], [8.962, 5.504, 22.778], [2.461, 5.503, 24.363], [3.697, 8.792, 20.683], [0.703, 4.982, 12.694], [0.57, 7.046, 19.376], [2.461, 9.003, 24.361], [0.656, 0.122, 19.075], [9.004, 0.257, 24.725], [9.002, 7.254, 24.736], [7.71, 9.003, 24.359], [2.423, 6.872, 20.326], [10.378, 0.255, 23.258], [6.563, 3.753, 24.784], [3.713, 5.504, 22.776], [7.712, 2.005, 24.355], [3.753, 7.254, 24.731], [5.128, 0.255, 23.26], [6.565, 0.256, 24.784], [1.313, 3.753, 24.79], [8.105, 5.696, 20.629], [7.71, 5.503, 24.361], [4.845, 7.217, 21.228], [3.342, 1.523, 17.485], [1.315, 0.256, 24.784], [1.312, 7.256, 24.794], [6.562, 7.255, 24.787], [7.653, 3.446, 20.194], [4.465, 0.222, 21.085], [10.092, 1.968, 18.972], [5.124, 3.754, 23.259], [8.964, 9.001, 22.776], [2.194, 1.686, 19.409], [2.56, 3.86, 20.72], [0.99, 2.006, 22.971], [5.125, 7.252, 23.26], [2.08, 9.36, 19.62], [2.644, 5.84, 17.104], [1.136, 5.154, 18.535], [9.275, 5.948, 19.125], [2.957, 6.552, 12.942], [2.056, 5.276, 13.97], [6.69, 1.152, 16.252], [0.244, 1.922, 13.193], [4.745, 2.262, 18.835], [6.486, 7.3, 17.702], [6.125, 3.759, 19.071], [1.192, 5.853, 15.383], [4.291, 10.423, 16.958], [7.795, 0.292, 20.325], [6.189, 4.769, 15.076], [9.475, 4.25, 16.544], [10.143, 8.06, 15.102], [1.483, 7.556, 17.612], [7.534, 7.581, 20.628]]}, "run_times": ["melt and quench of 2 cells with the learned potential PET-MAD, 64 runs (159 atoms): 2,963 to 5,869 s each on 4 vCPUs (AMD EPYC, Intel Xeon).", "r²SCAN relaxation, 126 runs (159 atoms): 98 to 1,283 s each on 16 vCPUs (AMD EPYC, Intel Xeon).", "HSE06 single point, 4 runs (159 atoms): 597 to 708 s each on 16 vCPUs (AMD EPYC)."]}